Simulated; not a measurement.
{"formula": "Rb3TbEr2S6", "space_group": "C2/m", "property": "relaxed structure and formation energy", "method": {"name": "r²SCAN+rVV10", "program": "our DFT code"}, "notes": ["A learned potential took the relaxation's first steps, and DFT finished it. No distortion of lower symmetry was looked for, except any that an order of spins or orbitals brings, so the crystal may be unstable against one.", "The hull is built from a list of measured and predicted phases of these elements, in the same method. Most of those were relaxed by a learned potential and then loosely by DFT, which in a few left the potential's cell as it was.", "A label such as Rb1 counts that element's sites, in the structure's order.", "The formation energy is relative to bcc Rb, hcp Tb (taken without spin, though weak 5d moments would lower that metal by about 20 meV per atom in r²SCAN with 4f frozen), hcp Er (taken without spin, though weak 5d moments would lower that metal by about 20 meV per atom in r²SCAN with 4f frozen) and orthorhombic S₈.", "Our list of phases has no other structure of this formula, so none was compared.", "Tb and Er are calculated as trivalent, with their 4f electrons held in the core, so those moments and levels are left out. Their PAW files are pslibrary's, regenerated with an added f projector that was set by agreement with VASP.", "Holding 4f in the core leaves false steps in formation energy from one lanthanide to the next. The energy above the hull mostly cancels these steps. A frozen 4f shell overstates the lanthanides' contraction. In our r²SCAN tests against measured cells, insulators' volumes were typically 2% too large with Pr or Nd and 1 to 2% too small with Dy to Tm, against 0.5% too large with Y, La or Lu.", "The gap in r²SCAN+rVV10 is usually too narrow, but the 4f levels that are left out, above all Pr's and Tb's, can really lie inside a wide gap, and make the real one narrower still."], "values": {"formation_energy_eV_per_atom": -2.18, "energy_above_hull_meV_per_atom": 1, "band_gap_eV": 2.61, "gap_is_direct": false, "least_direct_gap_eV": 3.01, "density_g_per_cm3": 4.9, "volume_Å3_per_atom": 26.58, "magnetic_order_without_4f_moments": "none", "dimensions_of_bonding": 3, "is_polar": false, "nearest_neighbours_Å": {"Er–S": 2.73, "Tb–S": 2.76, "Rb–S": 3.28}, "neighbours": {"Rb1": "6 S (2 at 3.28 and 4 at 3.30 Å) [RbS₆ octahedron, angles 75 to 105°]", "Rb2": "6 S (2 at 3.28 and 4 at 3.30 Å) [RbS₆ octahedron, angles 75 to 105°]", "Tb": "6 S (2 at 2.76 and 4 at 2.77 Å) [TbS₆ octahedron, angles 86 to 94°]", "Er": "6 S at 2.73 Å [ErS₆ octahedron, angles 85 to 94°]", "S1": "2 Er at 2.73 Å, 1 Tb at 2.76 Å and 3 Rb (1 at 3.28 and 2 at 3.30 Å)", "S2": "2 Er at 2.73 Å, 1 Tb at 2.77 Å and 3 Rb (1 at 3.28 and 2 at 3.30 Å)"}, "shortest_distances_of_other_pairs_Å": {"Rb–Rb": 4.0}, "lowest_mixture_of_other_formulas": [{"formula": "RbErS2", "space_group": "R-3m", "share_of_atoms": 0.667, "formation_energy_eV_per_atom": -2.182, "structure_is_from": "the Materials Project"}, {"formula": "RbTbS2", "space_group": "R-3m", "share_of_atoms": 0.333, "formation_energy_eV_per_atom": -2.179, "structure_is_from": "the Materials Project"}], "energy_above_that_mixture_meV_per_atom": 1}, "structure": {"cell": {"a": 6.959, "b": 12.052, "c": 7.953, "beta": 106.96}, "sites": [["Rb", "2a", 0, 0, 0], ["Rb", "4g", 0, 0.3341, 0], ["Tb", "2d", 0, 0.5, 0.5], ["Er", "4h", 0, 0.1667, 0.5], ["S", "4i", 0.2274, 0, 0.6927], ["S", "8j", 0.2328, 0.3316, 0.693]], "relaxed_in": "r²SCAN+rVV10", "before_relaxation": {"source": "a calculated one from the Alexandria database", "space_group": "C2/m", "cell": {"a": 7.037, "b": 12.189, "c": 8.035, "beta": 106.98}, "sites": [["Rb", "2a", 0, 0, 0], ["Rb", "4g", 0, 0.3337, 0], ["Tb", "2d", 0, 0.5, 0.5], ["Er", "4h", 0, 0.1667, 0.5], ["S", "4i", 0.2271, 0, 0.691], ["S", "8j", 0.232, 0.3317, 0.6911]]}}, "notes_on_the_results": {"notes": ["Through its 6 S, Tb shares edges with 6 Er. Through its 6 S, Er shares edges with 3 Tb and 3 Er. That count leaves out Rb.", "No moments survive from a start with parallel spins.", "The band gap is indirect, from Γ to the zone-boundary point k = (0, 1, 0). The least direct gap lies at a point near k = (0.5, 0.39, −0.5). Here k is in the reciprocal axes of the conventional cell."], "on_the_method": {"known_error": "On compounds with a large volume per atom in our tests, it missed measured formation enthalpies by 0.06 eV per atom and volumes by 1.7% on average. Its competing phases and elements may have used any of our builds. Put on one zero, their energies agreed within 0.13 meV per atom in nine of ten, but about one magnetic run in fifty ended in another state."}}, "run_times": {"relaxation_and_ground_state": ["The learned potential PET-OMat, first guess at the structure, which DFT may not use (12 atoms): 8 s on 4 vCPUs (AMD EPYC).", "Our DFT code, r²SCAN+rVV10 single point (12 atoms, 30 k-points, spin-polarised): 26 s on 4 vCPUs (Intel Xeon).", "Our DFT code, r²SCAN+rVV10 single point (12 atoms, 135 k-points): 15 s on 16 vCPUs (Intel Xeon).", "Our DFT code, r²SCAN+rVV10 relaxation (12 atoms, 30 k-points, 5 steps): 11 s on 16 vCPUs (Intel Xeon).", "Our DFT code, r²SCAN+rVV10 single point with band energies (12 atoms, 30 k-points, bands at 77 k-points): 10 s on 16 vCPUs (Intel Xeon).", "Our DFT code, r²SCAN+rVV10 single point with band energies, 2 runs (12 atoms, 30 k-points): 15 s (bands at 18 k-points) and 21 s (bands at 27 k-points) on 4 vCPUs (Intel Xeon).", "Together these used 14 vCPU-minutes."]}}